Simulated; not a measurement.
{"material": "amorphous SiO₂/largely crystalline HfO₂ with an oxide layer of 75% Ga and 25% Sc", "family": "dipole layers between amorphous silica and largely crystalline hafnia", "design": {"dopant": "Sc", "codopant": "Ga", "share": 75}, "added_cations_1e14_per_cm2": {"Ga": 5.44, "Sc": 1.81}, "method": "Learned potentials made this structure. NEP89 quenched the two films, and PET-MAD relaxed them, and then, with every mass set to 25 u, melted the middle of the stack at 5000 K, held it at 3200 K for 4.5 ps, cooled it to 1400 K in 9 ps and then to 100 K, and relaxed it. r²SCAN at 500 eV (PAW, Γ point, dipole correction) then relaxed it for up to 12 steps, towards 0.12 eV/Å. Atoms tagged 0 stayed where the potentials put them, and those tagged 2 moved as one body. The undoped stacks' and crystalline oxides' values were calculated beforehand in the DFT code, with the same PAW files. A threshold shift is the vacuum step of a blank, which is the same stack with a layer of HfO₂, less this stack's.", "check_against_measurements": "This method missed its check: for six elements, differences between mean shifts were 0.32 V off, where 0.25 was allowed and predicting no change gives 0.44. That supports a large change's direction, and not its size. The other quantities are unchecked. No measured shift was compared for Ga. Measured with Sc alone, in other stacks: −0.05 V for a whole film of its oxide, with fixed charge taken out (Adachi et al., ECS Transactions 11(4), 157, 2007).", "limits": "There is no silicon channel, gate metal or fixed charge, and the layer was put at the interface by hand. The potentials have no explicit long-range electrostatics. PET-MAD's energies favour large dipoles more than r²SCAN's do, so it probably exaggerates differences between layers. The slab's free faces can set its gap. The melt's height is fixed by an assumed volume for each oxide, which the added thickness mostly repeats.", "note": "This is one small glass. Its step scatters from glass to glass by 0.6 to 1.2 V, depending on the layer, so only the mean of many is a prediction. A state's shares are as the DFT code divides it among the atoms, and another division would give other shares.", "zero_of_the_shifts": "The blank only adds HfO₂ to HfO₂, which should shift nothing, yet its vacuum step lies 0.26 ± 0.05 V from that of the stack with no layer, for an unknown cause. So the zero of these shifts is unsure by about that much, and those from the blank were mostly more negative than the measured ones.", "threshold_shift_of_all_cells_V": {"mean": 0.043, "standard_error": 0.068, "cells": 127, "mean_from_the_stack_with_no_layer": 0.308}, "r2SCAN": {"vacuum_step_hafnia_less_silica_eV": -1.637, "slab_gap_eV": 4.007, "highest_filled_state_shares": {"O": 0.95, "Si": 0.02, "Hf": 0.01, "Ga": 0.01, "Sc": 0.0}, "lowest_empty_state_shares": {"O": 0.48, "Si": 0.02, "Hf": 0.17, "Ga": 0.27, "Sc": 0.05}, "threshold_shift_V": -0.217, "largest_force_left_eV_per_angstrom": 0.097, "dopants": {"Ga": {"effective_coordination_number": 4.13, "oxygen_bond_angstrom": 1.873, "share_of_its_oxygens_on_Si": 0.45, "share_of_its_oxygens_on_Hf": 0.64}, "Sc": {"effective_coordination_number": 4.44, "oxygen_bond_angstrom": 2.056, "share_of_its_oxygens_on_Si": 0.4, "share_of_its_oxygens_on_Hf": 0.5}}, "Si_O_Si_bridges": 41, "oxygens_on_one_Si": 14, "O_O_bonds": 0}, "structure_from_the_learned_potentials": {"cell_angstrom": [10.5, 10.5, 29.0], "elements": "O O O O O O O O O O Si O O Si O Si O Si Si Si O O Si O Si Si O O O O O O O O O Si Si Si Si O O O O Si Si Si Si O O O O O O Si O Si Si Si O Si Si O O O Si O O O O O O O Hf O O Hf O O O Hf Hf O Hf O Hf Hf Hf Hf O Hf O O Hf O O O Hf Hf Hf O O O O O O O O O O O O Hf Hf O Hf Hf O O O Hf O O Hf O O O O O Hf O O O O O O Hf O O Hf O O O O Hf O O O O Ga O O Ga O O O O O Ga Sc Sc Ga Ga O Ga", "tags": "00000010100110011001011100111000000101111111001101010010101110101011111111121122221111221121212211222221111222121122121111112121212212212211222211111111111111111111", "positions_angstrom": [[5.554, 1.892, 6.47], [6.562, 4.452, 5.962], [10.26, 9.547, 7.908], [0.335, 1.472, 9.026], [4.855, 10.169, 7.835], [3.696, 0.195, 5.494], [9.709, 2.691, 11.77], [0.95, 10.071, 5.581], [0.79, 8.347, 12.714], [6.982, 8.707, 7.936], [5.445, 3.518, 6.764], [0.799, 4.375, 14.017], [6.83, 4.576, 17.558], [2.313, 3.588, 6.398], [0.058, 5.784, 8.173], [3.643, 7.211, 10.038], [3.514, 4.048, 14.179], [0.138, 5.9, 6.559], [1.889, 1.726, 8.63], [10.248, 8.22, 13.965], [4.656, 7.613, 8.74], [2.539, 6.032, 9.587], [3.571, 6.701, 15.901], [8.134, 3.822, 9.827], [2.177, 0.62, 5.954], [10.296, 10.442, 9.236], [8.706, 5.039, 12.079], [2.727, 10.344, 12.405], [7.238, 0.346, 11.905], [8.821, 9.131, 5.877], [3.919, 3.954, 6.307], [5.776, 3.847, 8.354], [0.394, 7.495, 6.209], [2.238, 0.575, 7.563], [6.264, 9.827, 5.694], [5.828, 0.638, 12.647], [7.304, 8.705, 6.322], [3.021, 1.242, 11.594], [0.846, 5.911, 9.609], [8.187, 6.978, 16.413], [8.722, 10.278, 9.824], [6.452, 5.684, 10.345], [0.353, 7.256, 10.373], [2.121, 4.322, 14.937], [7.601, 5.665, 6.404], [6.919, 4.729, 9.158], [7.451, 9.761, 10.698], [9.301, 9.481, 14.182], [7.612, 5.646, 8.027], [2.256, 5.695, 15.803], [9.173, 5.46, 5.958], [0.309, 1.584, 14.353], [2.057, 3.175, 7.946], [10.387, 9.056, 6.365], [0.64, 9.866, 10.477], [5.102, 0.3, 6.35], [6.343, 6.918, 11.394], [5.566, 8.991, 8.7], [4.723, 7.124, 11.28], [1.134, 8.482, 11.118], [9.305, 4.012, 10.964], [7.103, 7.134, 5.868], [6.755, 6.487, 12.908], [1.957, 2.213, 5.532], [8.16, 5.803, 13.366], [1.336, 4.87, 6.048], [5.951, 9.789, 10.034], [7.899, 4.999, 14.76], [2.198, 2.432, 12.283], [0.226, 4.644, 10.407], [2.788, 1.411, 9.96], [7.418, 8.143, 11.086], [4.734, 3.069, 18.211], [8.388, 1.779, 19.762], [8.386, 7.047, 19.719], [1.362, 7.251, 21.974], [6.592, 1.929, 18.035], [5.124, 2.604, 16.22], [8.361, 5.885, 23.449], [10.112, 4.586, 23.078], [4.864, 2.002, 21.977], [4.864, 5.882, 23.446], [10.202, 5.817, 19.341], [6.903, 9.901, 17.548], [1.411, 3.131, 18.189], [8.275, 8.319, 18.042], [6.61, 9.835, 23.076], [6.614, 4.589, 23.076], [8.42, 4.521, 19.57], [6.637, 0.393, 19.387], [6.61, 8.362, 21.684], [3.058, 1.775, 17.994], [1.361, 2.0, 21.978], [1.454, 6.964, 19.859], [1.36, 8.691, 23.499], [8.36, 0.633, 23.453], [3.144, 5.895, 19.391], [10.069, 0.431, 19.27], [10.11, 9.836, 23.077], [3.112, 3.112, 21.692], [10.112, 3.112, 21.69], [8.358, 8.692, 23.496], [4.865, 3.442, 23.503], [5.028, 6.028, 15.757], [10.036, 4.586, 17.505], [4.792, 6.959, 19.92], [3.144, 4.376, 17.994], [4.858, 0.633, 23.448], [10.112, 8.362, 21.686], [3.112, 8.363, 21.686], [4.67, 1.469, 11.841], [8.361, 7.25, 21.971], [3.029, 0.364, 19.408], [5.311, 9.71, 13.205], [4.861, 7.25, 21.972], [3.113, 4.586, 23.079], [10.157, 1.98, 17.89], [1.362, 5.881, 23.447], [1.23, 4.486, 19.601], [6.557, 5.807, 19.369], [3.495, 7.371, 17.442], [4.72, 9.794, 19.009], [6.295, 0.906, 16.137], [1.383, 9.789, 18.793], [8.362, 3.443, 23.503], [9.371, 6.825, 13.823], [10.109, 5.833, 21.491], [8.376, 9.742, 19.635], [8.362, 2.0, 21.978], [4.835, 1.713, 19.856], [1.361, 3.44, 23.506], [3.104, 0.584, 21.492], [5.049, 4.491, 19.582], [3.112, 5.835, 21.492], [10.107, 0.584, 21.493], [3.609, 9.634, 14.131], [4.861, 8.69, 23.5], [6.609, 0.584, 21.492], [8.41, 3.185, 18.137], [4.876, 9.768, 16.007], [1.358, 0.632, 23.451], [6.613, 5.834, 21.489], [6.614, 3.113, 21.689], [3.11, 9.838, 23.077], [3.423, 1.123, 14.676], [2.677, 8.359, 10.629], [9.639, 9.818, 17.383], [0.452, 7.818, 15.417], [0.791, 8.866, 17.128], [6.363, 7.408, 18.03], [1.404, 10.208, 15.953], [0.557, 2.794, 12.959], [6.033, 1.578, 14.015], [3.316, 7.803, 14.76], [8.124, 1.504, 15.925], [1.818, 3.128, 16.08], [10.302, 7.295, 17.829], [5.017, 8.65, 17.539], [9.66, 0.389, 15.477], [9.915, 6.108, 15.967], [1.805, 1.394, 15.405], [6.778, 5.755, 16.085], [1.309, 1.697, 19.847], [4.508, 2.609, 14.465]]}, "structure_after_r2SCAN": {"cell_angstrom": [10.5, 10.5, 29.0], "elements": "O O O O O O O O O O Si O O Si O Si O Si Si Si O O Si O Si Si O O O O O O O O O Si Si Si Si O O O O Si Si Si Si O O O O O O Si O Si Si Si O Si Si O O O Si O O O O O O O Hf O O Hf O O O Hf Hf O Hf O Hf Hf Hf Hf O Hf O O Hf O O O Hf Hf Hf O O O O O O O O O O O O Hf Hf O Hf Hf O O O Hf O O Hf O O O O O Hf O O O O O O Hf O O Hf O O O O Hf O O O O Ga O O Ga O O O O O Ga Sc Sc Ga Ga O Ga", "tags": "00000010100110011001011100111000000101111111001101010010101110101011111111121122221111221121212211222221111222121122121111112121212212212211222211111111111111111111", "positions_angstrom": [[5.554, 1.892, 6.47], [6.562, 4.452, 5.962], [10.26, 9.547, 7.908], [0.335, 1.472, 9.026], [4.855, 10.169, 7.835], [3.696, 0.195, 5.494], [9.719, 2.707, 11.739], [0.95, 10.071, 5.581], [0.965, 8.391, 12.609], [6.982, 8.707, 7.936], [5.445, 3.518, 6.764], [0.851, 4.554, 13.832], [6.974, 4.75, 17.33], [2.313, 3.588, 6.398], [0.058, 5.784, 8.173], [3.67, 7.195, 10.016], [3.599, 4.291, 13.885], [0.138, 5.9, 6.559], [1.889, 1.726, 8.63], [10.343, 8.341, 13.768], [4.656, 7.613, 8.74], [2.566, 6.015, 9.588], [3.724, 6.803, 15.681], [8.141, 3.805, 9.787], [2.177, 0.62, 5.954], [10.296, 10.442, 9.236], [8.769, 5.102, 11.95], [2.789, 10.469, 12.342], [7.287, 0.415, 11.814], [8.821, 9.131, 5.877], [3.919, 3.954, 6.307], [5.776, 3.847, 8.354], [0.394, 7.495, 6.209], [2.238, 0.575, 7.563], [6.264, 9.827, 5.694], [5.884, 0.793, 12.525], [7.304, 8.705, 6.322], [3.085, 1.346, 11.519], [0.882, 5.896, 9.584], [8.346, 7.132, 16.167], [8.735, 10.252, 9.802], [6.458, 5.682, 10.346], [0.403, 7.256, 10.329], [2.221, 4.51, 14.684], [7.601, 5.665, 6.404], [6.919, 4.729, 9.158], [7.462, 9.764, 10.674], [9.423, 9.626, 13.923], [7.612, 5.646, 8.027], [2.364, 5.862, 15.58], [9.173, 5.46, 5.958], [0.482, 1.72, 14.254], [2.057, 3.175, 7.946], [10.387, 9.056, 6.365], [0.672, 9.882, 10.448], [5.102, 0.3, 6.35], [6.346, 6.922, 11.383], [5.566, 8.991, 8.7], [4.726, 7.119, 11.282], [1.211, 8.493, 11.012], [9.333, 4.008, 10.889], [7.103, 7.134, 5.868], [6.8, 6.476, 12.885], [1.957, 2.213, 5.532], [8.275, 5.878, 13.232], [1.336, 4.87, 6.048], [5.95, 9.775, 10.038], [8.138, 5.091, 14.652], [2.268, 2.57, 12.16], [0.276, 4.612, 10.365], [2.826, 1.431, 9.907], [7.422, 8.151, 11.091], [4.893, 3.304, 17.929], [8.557, 1.987, 19.452], [8.53, 7.262, 19.418], [1.527, 7.48, 21.666], [6.727, 2.116, 17.745], [5.284, 2.888, 15.951], [8.526, 6.115, 23.142], [10.277, 4.815, 22.771], [5.029, 2.231, 21.669], [5.029, 6.112, 23.138], [10.357, 6.026, 19.053], [7.1, 10.104, 17.253], [1.555, 3.356, 17.913], [8.447, 8.523, 17.731], [6.775, 10.064, 22.768], [6.779, 4.819, 22.769], [8.59, 4.722, 19.291], [6.819, 0.584, 19.082], [6.775, 8.592, 21.376], [3.213, 1.973, 17.666], [1.526, 2.23, 21.67], [1.616, 7.19, 19.562], [1.525, 8.92, 23.191], [8.525, 0.862, 23.145], [3.303, 6.121, 19.087], [10.256, 0.632, 18.962], [10.275, 10.066, 22.769], [3.278, 3.341, 21.384], [10.277, 3.342, 21.383], [8.524, 8.921, 23.188], [5.03, 3.672, 23.195], [5.154, 6.068, 15.587], [10.203, 4.755, 17.245], [4.958, 7.198, 19.616], [3.286, 4.575, 17.736], [5.023, 0.862, 23.141], [10.277, 8.591, 21.379], [3.277, 8.593, 21.379], [4.73, 1.588, 11.688], [8.526, 7.48, 21.664], [3.212, 0.595, 19.106], [5.373, 9.935, 13.218], [5.026, 7.48, 21.664], [3.278, 4.815, 22.771], [10.318, 2.149, 17.565], [1.527, 6.111, 23.139], [1.379, 4.705, 19.325], [6.716, 6.018, 19.084], [3.635, 7.502, 17.212], [4.907, 9.996, 18.783], [6.357, 1.121, 15.858], [1.563, 10.011, 18.481], [8.528, 3.672, 23.195], [9.45, 6.966, 13.603], [10.274, 6.063, 21.183], [8.576, 9.952, 19.325], [8.527, 2.229, 21.67], [4.975, 1.939, 19.553], [1.526, 3.669, 23.198], [3.269, 0.814, 21.184], [5.192, 4.728, 19.304], [3.277, 6.064, 21.184], [10.272, 0.813, 21.185], [3.608, 9.802, 14.086], [5.026, 8.92, 23.192], [6.774, 0.814, 21.184], [8.562, 3.38, 17.862], [4.934, 9.981, 15.904], [1.524, 0.861, 23.143], [6.778, 6.064, 21.181], [6.779, 3.342, 21.381], [3.275, 10.067, 22.769], [3.614, 1.372, 14.495], [2.737, 8.41, 10.505], [9.86, 10.002, 17.046], [0.555, 7.958, 15.199], [0.996, 9.015, 16.832], [6.521, 7.604, 17.724], [1.865, 10.225, 15.642], [0.633, 2.92, 12.834], [6.156, 1.86, 13.776], [3.537, 7.896, 14.537], [8.199, 1.666, 15.628], [1.965, 3.319, 15.83], [10.453, 7.491, 17.568], [5.135, 8.809, 17.342], [9.709, 0.569, 15.208], [10.06, 6.212, 15.698], [2.002, 1.536, 15.273], [6.927, 5.927, 15.864], [1.479, 1.916, 19.544], [4.627, 2.882, 14.209]]}, "run_times": ["melt and quench of 2 cells with the learned potential PET-MAD, 64 runs (164 atoms): 2,055 to 5,384 s each on 4 vCPUs (AMD EPYC, Intel Xeon).", "r²SCAN relaxation, 128 runs (164 atoms): 103 to 858 s each on 16 vCPUs (AMD EPYC, Intel Xeon).", "HSE06 single point, 4 runs (164 atoms): 388 to 704 s each on 16 vCPUs (AMD EPYC, Intel Xeon)."]}